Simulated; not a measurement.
{"formula": "InGa4Sb5", "space_group": "R3m", "property": "piezoelectric response", "method": {"name": "r²SCAN+rVV10, from the Berry phases and stresses of strained cells, the Born charges and the vibrations at Γ, at 0 K, with the response to a field in r²SCAN", "program": "dft", "known_error": "In our tests of r²SCAN on three crystals like wurtzite, d₃₃ was 2 to 20% from the measured one, and a soft crystal's coefficients, or those whose electrons' and atoms' parts largely cancel, can be much further off."}, "notes": ["The coefficients are the independent ones of one domain, in Voigt's notation, with x along a and y in the plane of a and b. e is for a held strain, and d for a free crystal.", "The values leave out spin–orbit coupling.", "The remaining notes are on the crystal's structure and ground state.", "With spin–orbit coupling a gap in r²SCAN+rVV10 is usually too narrow, so it needn't be nearer the real one than the gap without."], "caution": "Some of these results are doubtful; see the notes after them.", "structure": {"cell": {"a": 4.373, "c": 53.734}, "sites": [["In", "3a", 0, 0, 0], ["Ga", "3a", 0, 0, 0.1988], ["Ga", "3a", 0, 0, 0.4017], ["Ga", "3a", 0, 0, 0.5973], ["Ga", "3a", 0, 0, 0.8002], ["Sb", "3a", 0, 0, 0.0523], ["Sb", "3a", 0, 0, 0.248], ["Sb", "3a", 0, 0, 0.4509], ["Sb", "3a", 0, 0, 0.6463], ["Sb", "3a", 0, 0, 0.8495]], "relaxed_in": "r²SCAN+rVV10", "starting_structure": "a calculated one from the Materials Project"}, "values": {"largest_longitudinal_e_C_per_m2": null, "largest_longitudinal_d_pC_per_N": null, "largest_shear_d_pC_per_N": null, "size_of_hydrostatic_d_pC_per_N": null, "largest_longitudinal_g_mV_m_per_N": null, "largest_thickness_coupling_k2_percent": null, "largest_shear_thickness_coupling_k2_percent": null, "largest_clamped_film_e31f_C_per_m2": null, "largest_harvesting_figure_GPa": null, "e_C_per_m2": null, "d_pC_per_N": null}, "ground_state": {"method": "r²SCAN+rVV10", "program": "dft", "energy_above_hull_meV_per_atom": 15, "magnetic_order": "none"}, "notes_on_the_results": {"notes": ["The numbers that follow are only as calculated, and are too unsure to count as results. In r²SCAN+rVV10 the least direct gap is only 0.13 eV, under our limit of 0.3 eV, below which the response to a field may not be converged.", "Piezoelectric stress coefficients, with x along a and y in the plane of a and b: e₁₅ = 0.13, e₂₂ = 0.20, e₃₁ = 0.14 and e₃₃ = −0.28 C/m². Strain coefficients, for a free crystal, as calculated but too unsure to count: d₁₅ = 3.3, d₂₂ = 2.6, d₃₁ = 1.8 and d₃₃ = −3.5 pC/N.", "Elastic constants, with the atoms free and no field: C₁₁ = 99.0, C₁₂ = 31.6, C₁₃ = 26.7, C₃₃ = 109, C₄₄ = 27.4 and C₁₄ = −8.3 GPa.", "The longitudinal e is largest in size along c, at −0.28 C/m². Of that, −0.79 comes from the electrons with the atoms held, and +0.51 from the atoms' shifts.", "A plate's most nearly longitudinal thickness vibration has a coupling k² of up to 0.5%, with the plate's normal along c. Along it, the static permittivity with the cell held is 17.1, and the stiffness against stretching is 109 GPa. A shear thickness vibration's k² is up to 0.9%, with the normal along (x, y, z) = (0.00, 0.58, 0.81). Its motion is along (x, y, z) = (0.00, 0.82, −0.57), with an e of 0.24 C/m² in size and a stiffness at zero field of 40.0 GPa. The static permittivity along that normal is 17.5.", "In a film that its substrate holds in the plane, the transverse coefficient e₃₁,f, which is the charge on its faces for a stretch in the plane, is up to 0.25 C/m² in size, with the film's normal along (x, y, z) = (0.00, −0.82, 0.58). With that normal, e₃₁,f is +0.25 C/m² for a stretch along (x, y, z) = (1.00, 0.00, 0.00), against −0.23 for one across that. Of the +0.25, +0.70 comes from the electrons with the atoms held, and −0.45 from the atoms' shifts. The harvesting figure e₃₁,f²/ε is up to 0.4 GPa, with the normal along (x, y, z) = (0.00, −0.81, 0.59), where the film's relative permittivity is 17.8.", "In size, the largest longitudinal d is 3.5 pC/N, along (x, y, z) = (0.00, 0.95, 0.33). The largest voltage coefficient g of a plate with electrodes on its faces, which is d over the free crystal's permittivity, both along its normal, is 22.6 mV m/N, along c. The largest shear coefficient of any cut is 6.1 pC/N in size, with the field along a, and the shear in a plane that contains the field. The hydrostatic coefficient, which is the polarisation that an equal pressure on all sides gives, is 0.1 pC/N in size. For a field along the polar axis, in whichever sense gives the larger result, the least of the three principal strain coefficients is −1.8 pC/N.", "The electrons' and the atoms' parts largely cancel, so e and the figures that follow from it are rough.", "The remaining notes are on the crystal's structure and ground state.", "In r²SCAN+rVV10, a gap as narrow as this crystal's is often half the real one, or less."]}, "run_times": {"this_property": ["r²SCAN+rVV10 finite-difference Γ-point phonons with their ground state (10 atoms, 169 k-points): 87 s on 16 vCPUs (AMD EPYC).", "r²SCAN DFPT permittivity and Born charges with their ground state (10 atoms, 169 k-points, 361-point k-mesh for the density and further k-points of its own for the field's response): 4.3 min on 16 vCPUs (AMD EPYC).", "r²SCAN+rVV10 single point with Berry-phase polarisation, 5 runs (10 atoms, 11×11×11 k-mesh): 3.0 to 7.9 min each on 16 vCPUs (AMD EPYC), summing to 27 min.", "Together these used 8.8 vCPU-hours."]}}